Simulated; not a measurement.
{"formula": "C14H12ClN5", "space_group": "P-1", "property": "effective masses", "method": {"name": "r²SCAN+rVV10 without spin–orbit coupling or phonons, as the bare bands' conductivity masses, averaged over each edge's carriers at 300 K", "program": "The DFT code and BoltzTraP2 26.3.1"}, "notes": ["A carrier's mass is the harmonic mean over directions.", "The distance to the next band is the least at one k-point, among the states within 0.1 eV of the edge.", "A density-of-states mass gives the effective density of states at 300 K, and can lie under the conductivity mass where a band isn't parabolic.", "Values are capped at 50 mₑ. A heavier mass is only rough, and the interpolation's noise can make it far too light.", "Coordinates of k are in the reciprocal axes of the conventional cell.", "The remaining notes are on the crystal's structure and ground state.", "In a crystal of molecules, the gap in r²SCAN+rVV10 was typically 35 to 45% narrower than by G₀W₀ in our tests."], "values": {"electron_mass_mₑ": 14, "electron_masses_by_direction_mₑ": {"at 20° from the normal to the ac plane": 9.3, "at 20° from a": 12, "at 10° from the normal to the ab plane": 35}, "electron_density_of_states_mass_mₑ": 9.7, "effective_density_of_conduction_states_at_300_K_per_cm3": 7.6e+20, "conduction_bottom_at": "near k = (0.2, 0.34, −0.08)", "distance_to_the_next_conduction_band_eV": 0.01, "hole_mass_mₑ": 21, "hole_masses_by_direction_mₑ": {"at 8° from [1−10]": 11, "at 8° from [110]": 19, "normal to the ab plane": "over 50"}, "hole_density_of_states_mass_mₑ": 11, "effective_density_of_valence_states_at_300_K_per_cm3": 9.5e+20, "valence_top_at": "zone-boundary point k = (0.5, 0, 0)", "distance_to_the_next_valence_band_eV": 0.01}, "structure": {"cell": {"a": 8.3, "b": 8.387, "c": 10.065, "alpha": 93.96, "beta": 112.34, "gamma": 94.07}, "sites": [["C", "2i", 0.0037, 0.248, 0.441], ["C", "2i", 0.0549, 0.3709, 0.3753], ["C", "2i", 0.1202, 0.2108, 0.5734], ["C", "2i", 0.2186, 0.4578, 0.4407], ["C", "2i", 0.2592, 0.0376, 0.8742], ["C", "2i", 0.2714, 0.0837, 0.2796], ["C", "2i", 0.2867, 0.2944, 0.641], ["C", "2i", 0.2964, 0.8093, 0.1902], ["C", "2i", 0.3335, 0.4186, 0.5732], ["C", "2i", 0.3265, 0.5391, 0.1151], ["C", "2i", 0.385, 0.0874, 0.8217], ["C", "2i", 0.4067, 0.2603, 0.7923], ["C", "2i", 0.3999, 0.6953, 0.1701], ["C", "2i", 0.4903, 0.9787, 0.7973], ["H", "2i", 0.0453, 0.8635, 0.1358], ["H", "2i", 0.079, 0.1156, 0.6247], ["H", "2i", 0.071, 0.6645, 0.1339], ["H", "2i", 0.1256, 0.8172, 0.6097], ["H", "2i", 0.177, 0.1333, 0.1876], ["H", "2i", 0.2023, 0.0238, 0.3379], ["H", "2i", 0.2552, 0.5555, 0.3892], ["H", "2i", 0.3645, 0.1798, 0.3523], ["H", "2i", 0.3682, 0.3342, 0.8674], ["H", "2i", 0.3651, 0.78, 0.8295], ["H", "2i", 0.4608, 0.4877, 0.6241], ["H", "2i", 0.4294, 0.244, 0.1616], ["N", "2i", 0.1278, 0.7776, 0.1728], ["N", "2i", 0.1521, -0.0006, 0.9177], ["N", "2i", 0.2695, 0.4059, 0.0705], ["N", "2i", 0.3684, 0.9673, 0.2343], ["N", "2i", 0.4638, 0.8181, 0.7999], ["Cl", "2i", 0.0879, 0.5819, 0.7912]], "relaxed_in": "r²SCAN+rVV10", "starting_structure": "a measured one from the Crystallography Open Database"}, "ground_state": {"method": "r²SCAN+rVV10", "program": "dft", "energy_above_hull_meV_per_atom": 264, "magnetic_order": "none"}, "notes_on_the_results": {"notes": ["Holes, whose edge lies at the zone-boundary point k = (0.5, 0, 0): 11.3 mₑ at 8° from [1−10], 19.3 at 8° from [110] and 250 normal to the ab plane, with a harmonic mean of 20.8. Their density-of-states mass, with all bands and valleys, is 11.3 mₑ. At the edge's own wavevector, the next band lies 0.09 eV lower. Among the states within 0.1 eV of the edge, that vertical distance falls to about 0.01 eV."], "on_the_method": {"known_error": "We have no test on crystals of molecules or on bands as narrow as its electrons' and holes', whose masses depend strongly on the functional, and whose real carriers often hop as small polarons."}}, "run_times": {"this_property": ["r²SCAN+rVV10 single point with band energies, 5 runs (64 atoms, 18 k-points): from 8 s (bands at 1 k-point) to 1.7 min (bands at 320 k-points) on 16 vCPUs (AMD EPYC), summing to 3.7 min.", "BoltzTraP2, band interpolation and Boltzmann transport (64 atoms, 10 bands, 271 irreducible k-points): 3 s on 4 vCPUs (Intel Xeon).", "Together these used 60 vCPU-minutes."]}}